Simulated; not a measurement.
{"formula": "Cs2SrPu3O12", "space_group": "P-1", "property": "relaxed structure and formation energy", "method": {"name": "r²SCAN+U (U = 1 eV on Pu)", "program": "dft", "known_error": "On 18 oxides and halides of Np and Pu in our tests, each left out of the fit of its elements' energies, it missed measured formation enthalpies by 0.04 eV per atom on average, but, partly against estimated enthalpies, it put some halides 0.05 to 0.27 too low."}, "notes": ["A learned potential took the relaxation's first steps, and DFT finished it. No distortion of lower symmetry was looked for, except any that an order of spins or orbitals brings, so the crystal may be unstable against one.", "The values with spin–orbit coupling rest on a further run, with no atom moved and the spins started along c. All the others leave it out.", "The hull is built from a list of measured and predicted phases of these elements, in the same method. Most of those were relaxed by a learned potential and then loosely by DFT, which in a few left the potential's cell as it was.", "The energies of the metals with a U, and of O₂, F₂ and Cl₂, each have a shift that is fitted to measured formation enthalpies.", "The density takes Pu's mass number as 244.", "A label such as Pu1 counts that element's sites, in the structure's order.", "The formation energy is relative to bcc Cs, fcc Sr (ferromagnetic in r²SCAN, unlike the real metal; the moments lower that metal by about 8 meV per Sr atom), Pu's fitted energy and O₂'s fitted energy.", "Our list of phases has no other structure of this formula, so none was compared.", "The moments on plutonium are the spins alone, without the orbital moment, which opposes the spin and is usually as large or larger. The real moments on plutonium, and their order, may be quite different, or they may vanish.", "Plutonium has no stable isotope, so this crystal is radioactive.", "The formation energy isn't corrected for spin–orbit coupling.", "In our tests on NpO₂ and PuO₂, the gap in r²SCAN+U was 0.9 to 1.4 eV too narrow (against the measured gaps in McCleskey et al., J. Appl. Phys. 113, 013515, 2013).", "With spin–orbit coupling a gap in r²SCAN+U is usually too narrow, so it needn't be nearer the real one than the gap without.", "r²SCAN+U can choose the wrong magnetic order, or give one to a crystal that really has none."], "caution": "Some of these results are doubtful; see the notes after them.", "structure": {"cell": {"a": 7.19, "b": 7.43, "c": 7.453, "alpha": 64.59, "beta": 65.3, "gamma": 65.44}, "sites": [["Cs", "2i", 0.3592, 0.3936, 0.3976], ["Sr", "1a", 0, 0, 0], ["Pu", "1b", 0, 0, 0.5], ["Pu", "1c", 0, 0.5, 0], ["Pu", "1d", 0.5, 0, 0], ["O", "2i", 0.0049, 0.69, 0.6859], ["O", "2i", 0.1907, 0.9896, 0.6089], ["O", "2i", 0.1954, 0.6049, 0.9877], ["O", "2i", 0.2277, 0.2619, 0.8886], ["O", "2i", 0.2362, 0.886, 0.2595], ["O", "2i", 0.4663, 0.8764, 0.8624]], "relaxed_in": "r²SCAN+U (U = 1 eV on Pu)", "before_relaxation": {"source": "a calculated one from the Alexandria database", "space_group": "R-3m", "cell": {"a": 8.098, "c": 18.449}, "sites": [["Cs", "6c", 0, 0, 0.3852], ["Sr", "3a", 0, 0, 0], ["Pu", "9d", 0.5, 0, 0.5], ["O", "18h", 0.1255, 0.8745, 0.1679], ["O", "18h", 0.1609, 0.8391, 0.9351]]}}, "values": {"formation_energy_eV_per_atom": -2.559, "energy_above_hull_meV_per_atom": 6, "band_gap_eV": 1.56, "gap_is_direct": false, "least_direct_gap_eV": 1.65, "density_g_per_cm3": 6.78, "volume_Å3_per_atom": 17.38, "magnetic_order": "ferrimagnetic", "kind_of_order_is_decided_in_this_method": true, "net_moment_μB_per_formula_unit": 2.0, "band_gap_with_spin_orbit_eV": 1.18, "dimensions_of_bonding": 3, "is_polar": false, "nearest_neighbours_Å": {"Pu–O": 1.78, "Sr–O": 2.67, "Cs–O": 2.93}, "neighbours": {"Cs": "9 O at 2.93 to 3.30 Å [3 more O at 3.96 to 4.03 Å]", "Sr": "10 O at 2.67 to 2.92 Å", "Pu1 and Pu2": "6 O (2 at 1.82 to 1.83 and 4 at 2.05 to 2.15 Å, the nearest two 180° apart) [PuO₆ octahedron, uneven bonds, angles 86 to 94°]", "Pu3": "6 O (2 at 1.78, 2 at 2.22 and 2 at 2.26 Å, the nearest two 180° apart) [PuO₆ octahedron, uneven bonds, angles 83 to 97°]", "O1": "2 Pu at 2.11 and 2.15 Å (138° apart) and 2 Cs at 3.27 and 3.28 Å", "O2 and O3": "1 Pu at 1.82 to 1.83 Å, 1 Sr at 2.67 to 2.70 Å and 2 Cs at 3.21 to 3.30 Å", "O4 and O5": "2 Pu at 2.05 to 2.26 Å (133° apart), 1 Sr at 2.70 to 2.74 Å and 1 Cs at 3.17 Å", "O6": "1 Pu at 1.78 Å, 1 Sr at 2.92 Å and 1 Cs at 2.93 Å"}, "shortest_distances_of_other_pairs_Å": {"Sr–Pu": 3.59, "Pu–Pu": 3.95}, "lowest_mixture_of_other_formulas": [{"formula": "CsPuO4", "space_group": "P2_1/c", "share_of_atoms": 0.667, "formation_energy_eV_per_atom": -2.352, "structure_is_by_analogy": true}, {"formula": "SrPuO4", "space_group": "Pbcm", "share_of_atoms": 0.333, "formation_energy_eV_per_atom": -2.991, "structure_is_by_analogy": true}], "energy_above_that_mixture_meV_per_atom": 6}, "notes_on_the_results": {"notes": ["The crystal's relaxation moved far from the starting structure.", "The crystal's relaxation began in space group R-3m with 18 atoms in the primitive cell, and didn't keep that symmetry.", "Through its 10 O, Sr shares faces with 2 Pu, and edges with 4 Pu. Through their 6 O, Pu1 and Pu2 each share edges with 2 Sr, and corners with 4 Pu (Pu–O–Pu 133 to 138°). Through its 6 O, Pu3 shares faces with 2 Sr, and corners with 4 Pu (Pu–O–Pu 133°). That count leaves out Cs.", "Occupations of the f shells' natural orbitals, out of 1 for each spin, with U = 1 eV on Pu: Pu1, majority 0.99, 0.63, 0.47, 0.41, 0.26, 0.25, 0.18 and minority 0.56, 0.29, 0.28, 0.22, 0.20, 0.16, 0.00; Pu2, majority 0.99, 0.63, 0.47, 0.39, 0.26, 0.24, 0.18 and minority 0.56, 0.31, 0.27, 0.23, 0.20, 0.18, 0.00; Pu3, majority 0.99, 0.98, 0.66, 0.33, 0.32, 0.17, 0.13 and minority 0.58, 0.25, 0.24, 0.14, 0.11, 0.05, 0.00. These 5f orbitals are found without spin–orbit coupling, which would mix them, so the real states are combinations of them.", "The electrons with a U may settle in several states, and this is the lowest that a search found in this cell. The orbitals with a U have less symmetry than the starting structure, and the atoms were free to follow. An order of f orbitals can distort a crystal far more here than it really does.", "The band gap is indirect, from the zone-boundary point k = (0, 0.5, 0) to the zone-boundary point k = (0.5, 0.5, 0.5). Both edges of the gap belong to the majority spin. The least direct gap within one spin lies at the zone-boundary point k = (0, 0.5, 0). Here k is in the reciprocal axes of the conventional cell."]}, "run_times": {"relaxation_and_ground_state": ["The learned potential PET-OMat, first guess at the structure, which DFT may not use (18 atoms): 6 s on 4 vCPUs (AMD EPYC).", "r²SCAN+U single point, 14 runs (18 atoms): from 44 s (3×3×3 k-mesh, light settings) to 8.2 min (3×3×3 k-mesh, spin-polarised) on 4 vCPUs (Intel Xeon), summing to 39 min.", "r²SCAN+U single point, 42 runs (spin-polarised): from 11 s (36 atoms, 12 k-points, light settings) to 11 min (36 atoms, 32 k-points, light settings) on 16 vCPUs, summing to 45 min.", "r²SCAN+U search for the lowest filling of the orbitals, 3 runs (18 atoms, spin-polarised, light settings): from 58 s (12 k-points) to 3.4 min (2×2×2 k-mesh) on 4 vCPUs (Intel Xeon), summing to 7.7 min.", "r²SCAN+U relaxation, 12 runs (spin-polarised): from 2.2 min (18 atoms, 150 k-points, 2 steps) to 37 min (36 atoms, 36 k-points, 31 steps) on 16 vCPUs, summing to 2.5 h.", "r²SCAN+U relaxation, with its SCF unconverged (18 atoms, 36 k-points, spin-polarised, 1 step): 2.1 min on 16 vCPUs (Intel Xeon).", "r²SCAN+U single point with band energies, 4 runs (18 atoms, spin-polarised): from 21 s (3×3×3 k-mesh, bands at 17 k-points) to 89 s (144 k-points, bands at 155 k-points) on 16 vCPUs, summing to 4.2 min.", "r²SCAN+U+SOC single point with band energies, 2 runs (18 atoms, 3×3×3 k-mesh): 2.2 min (bands at 17 k-points) and 23 min (with a search for the band edges over many further k-points) on 16 vCPUs.", "Together these used 64 vCPU-hours."]}}